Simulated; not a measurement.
{"formula": "Li2AgSbSe4", "space_group": "I-4", "property": "refractive index and optical absorption", "method": {"name": "r²SCAN+rVV10 by independent particles, moved to HSE06's gap, without excitons, local fields, phonons or spin–orbit coupling", "program": "dft", "known_error": "In our tests on 54 crystals with direct gaps over 1.2 eV, it missed the refractive index measured below the gap by 3% on average, while Abbe numbers were about a quarter too high, and absorption near the edge was often only half the measured."}, "notes": ["Local fields, which are strong in a molecule or a molecular ion, would lower the index most along its bonds, and can halve the birefringence.", "The onsets share the error of HSE06's gap. In our tests on 80 compounds of Cu or Ag, HSE06 missed the measured gap by 0.35 eV on average, and was usually too narrow.", "The remaining notes are on the crystal's structure and ground state.", "r²SCAN+rVV10 puts Cu's and Ag's filled d levels too high, so such a compound's gap is typically 0.6 to 1.1 eV too narrow, and can close."], "caution": "Some of these results are doubtful; see the notes after them.", "structure": {"cell": {"a": 5.943, "c": 11.628}, "sites": [["Li", "2a", 0, 0, 0], ["Li", "2c", 0, 0.5, 0.25], ["Ag", "2b", 0, 0, 0.5], ["Sb", "2d", 0, 0.5, 0.75], ["Se", "8g", 0.2352, 0.2485, 0.8741]], "relaxed_in": "r²SCAN+rVV10", "starting_structure": "a calculated one from the Alexandria database"}, "values": {"refractive_index_at_long_wavelengths": 2.52, "electronic_permittivity": 6.36, "refractive_index_at_589_nm": 3.13, "refractive_index_at_589_nm_by_polarisation": {"across c": 3.03, "along c": 3.32}, "birefringence_at_long_wavelengths": 0.114, "birefringence_at_589_nm": 0.291, "abbe_number": null, "onset_of_direct_absorption_at_1_per_μm_eV": 1.82, "onset_above_band_gap_eV": 0.03, "onset_of_direct_absorption_at_10_per_μm_eV": 2.17, "direct_absorption_at_589_nm_per_μm": 7.2, "efficiency_of_an_ideal_solar_cell_0.5_μm_thick_by_direct_absorption_percent": 26.1}, "ground_state": {"method": "r²SCAN+rVV10", "program": "dft", "energy_above_hull_meV_per_atom": 36, "magnetic_order": "none"}, "notes_on_the_results": {"notes": ["Every transition is moved up by 0.62 eV, which makes the least direct gap 1.79 eV, as in HSE06. That is also its band gap.", "The transition across r²SCAN+rVV10's least direct gap, at Γ, is allowed: its Kane energy 2|p|²/m is 1.91 eV, as a mean over polarisations (2.9 across c and 0.00 along c). That is summed over the 2 transitions within about 0.03 eV of the lowest. Another strong transition lies only 0.07 eV higher, and isn't counted.", "The polarisations' onsets lie close together: their spread, from where one reaches 1 per μm to where all do, is 0.06 eV.", "Up to 9 eV, the mean ε₂, smoothed by 0.1 eV, has peaks of 5.2 at 2.4 eV, 8.5 at 4.7 eV, 8.2 at 6.3 eV and 6.6 at 8.4 eV.", "Light of 589 nm lies above the direct gap, so the index there is the real part of a complex one, which we haven't tested and which can change fast with the wavelength. The mean index doesn't rise from 656 nm to 486, where it is 3.01 and 2.46, so it has no Abbe number.", "Sunlight (AM1.5G) offers 19.9 mA/cm² above the band gap of 1.79 eV, of which a film 500 nm thick on a mirror, with no reflection at its front, absorbs 19.0. With only the radiative loss of a perfect absorber with that gap, a film's efficiency would be 26.1%.", "Spin–orbit coupling, which is left out, narrows the least direct gap by 0.10 eV, and may move the onsets by as much."]}, "run_times": {"this_property": ["HSE06 single point with band energies (8 atoms, 75 k-points, bands at 6 k-points): 43 s on 16 vCPUs (Intel Xeon).", "r²SCAN+rVV10 single point with independent-particle optics (8 atoms, 75 k-points, 90 bands, k·p interpolation between the k-points): 44 s on 4 vCPUs (Intel Xeon).", "r²SCAN+rVV10 single point with independent-particle optics (8 atoms, 75 k-points, 1 k-point for the optics, 13 empty bands): 43 s on 4 vCPUs (Intel Xeon).", "Together these used 17 vCPU-minutes."]}}